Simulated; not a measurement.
{"formula": "YNiGa2", "space_group": "Cmcm", "property": "surface energy and work function", "of": {"face": "(0 0 1)", "termination": "Ga, with YNi at 1.29 Å beneath it as cut"}, "method": {"name": "r²SCAN on a slab", "program": "dft", "known_error": "In our r²SCAN tests, work functions were 0.2 eV too low on average and up to 0.7 (37 faces of 16 crystals), and five elements' mean surface energies within 21% of measurement; compounds' are untested."}, "notes": ["The slab has no spin, so any moment that Ni would take up at the face is left out.", "The surface stress is rough: in our test on one face of a metal, it went from 0.8 to 1.9 N/m with the mesh and the thickness.", "The slab is bare and stoichiometric. A learned potential (PET-OMat) chose its cut and starting positions, from which r²SCAN relaxed it. A reconstruction may have been missed, and no other thickness was tried.", "The remaining notes are on the crystal's structure and ground state.", "A real form can lie above another if it is made at high pressure or temperature. DFT can also misrank two forms, as r²SCAN puts rutile above anatase, and hcp Co above bcc."], "structure": {"cell": {"a": 4.063, "b": 10.183, "c": 6.628}, "sites": [["Y", "4c", 0, 0.0684, 0.25], ["Ni", "4c", 0, 0.7879, 0.25], ["Ga", "8f", 0, 0.3504, 0.0551]], "relaxed_in": "r²SCAN", "starting_structure": "a measured one from the Crystallography Open Database", "slab": {"atoms": 16, "thickness_A": 13.3, "surface_cell": {"a": 4.06, "b": 5.48, "gamma": 68.3}}}, "values": {"surface_energy_J_per_m2": 1.6, "work_function_eV": 4.24, "tensile_surface_stress_averaged_over_directions_N_per_m": 1.4, "outer_atoms_move_out_from_slab_middle_A": {"Ga": -0.15}}, "ground_state": {"method": "r²SCAN", "program": "dft", "energy_above_hull_meV_per_atom": 14, "magnetic_order": "none"}, "notes_on_the_results": {"notes": ["The cut breaks 19.3 Y–Ga (2.98 Å), 14.5 Ga–Ga (2.97 to 3.13 Å), 9.7 Ni–Ga (2.46 Å) and 4.8 Y–Y (3.60 Å) bonds per nm², for the two new faces together.", "The remaining notes are on the crystal's structure and ground state.", "The crystal lies 14 meV per atom above another structure of this formula, one built by analogy with a form of SmNiGa₂, in space group Cmmm."]}, "run_times": {"this_property": ["The learned potential PET-OMat, first guess at the structure, which DFT may not use (8 atoms): 9 s on 4 vCPUs (AMD EPYC).", "The learned potential PET-OMat, screening and relaxations of candidate slabs, 3 runs (at most 112 atoms): from 34 s (1 face) to 1.7 min (13 faces) on 16 vCPUs, summing to 2.9 min.", "r²SCAN relaxation in a fixed cell, 3 runs (cell with vacuum): from 19 s (16 atoms, 81 k-points, 4 steps) to 47 s (24 atoms, 45 k-points, 5 steps) on 16 vCPUs (AMD EPYC), summing to 1.7 min.", "r²SCAN single point, 6 runs: from 15 s (8 atoms, 1,960 k-points) to 48 s (24 atoms, 98 k-points, cell with vacuum) on 16 vCPUs (AMD EPYC), summing to 3.1 min.", "Together these used 2.1 vCPU-hours.", "These runs were for 3 cuts of its faces together."]}}